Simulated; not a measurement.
{"formula": "K3BiO3", "space_group": "I-43m", "property": "lattice thermal conductivity", "of": {"temperature_K": 300}, "method": {"name": "the phonons' Boltzmann equation with three-phonon, four-phonon and isotope scattering, and wave-like tunnelling between branches, on forces from r²SCAN", "program": "The DFT code, phono3py 4.13 and FourPhonon 1.3, with our own scripts for the force constants", "known_error": "Our test against measurement left out runs that failed such a check."}, "notes": ["The crystal is taken as perfectly ordered, and any mixing of its elements on one kind of site, as in a solid solution, would usually lower the conductivity, and greatly if their masses differ widely.", "Wavevectors q are in the reciprocal axes of the conventional cell.", "The vibrations are calculated without spin–orbit coupling, which can shift them with such heavy atoms.", "The remaining notes are on the crystal's structure and ground state.", "With spin–orbit coupling a gap in r²SCAN is usually too narrow, so it needn't be nearer the real one than the gap without."], "caution": "Some of these results are doubtful; see the notes after them.", "structure": {"cell": {"a": 10.69}, "sites": [["K", "24g", 0.1217, 0.1217, 0.3944], ["Bi", "8c", 0.3522, 0.3522, 0.3522], ["O", "24g", 0.1321, 0.1321, 0.6592]], "relaxed_in": "r²SCAN", "starting_structure": "a calculated one from the Materials Project"}, "values": {"conductivity_W_per_m_K": null}, "ground_state": {"method": "r²SCAN", "program": "dft", "energy_above_hull_meV_per_atom": 0, "magnetic_order": "none"}, "notes_on_the_results": {"notes": ["The conductivity isn't settled, since the mesh of phonons is too coarse for it.", "The solution itself came to 1.03 W/(m K), as a mean over directions. That and the figures below may be far off, and count as no values. The force constants were fitted to the forces in 46 randomly displaced supercells, with Born charges found by perturbation theory with r²SCAN.", "The heat capacity is 1.70 MJ/(m³ K). In displacements as large as classical thermal motion's, the cubic forces are 23% of the harmonic ones. The strongest bonds set that figure, which says little of a loosely held atom. Over all the modes, most of which carry little heat, the phonons' widths are on average 4.7% of their frequencies. Four-phonon collisions make 10% of the scattering of those that carry the heat.", "Half of the heat is carried by phonons below 28 cm⁻¹, and nine tenths below 98, in a spectrum that reaches 589 and whose widest gap runs from 339 to 488. Half is carried by free paths of over 35 nm, in modes that hold 0.38% of the heat capacity. Half is carried by phonons that are faster than 1.8 km/s, and half by those that live longer than 15 ps. These medians follow whichever modes still carry the heat, so more scattering can raise them.", "By frequency, in steps of 20 cm⁻¹ from zero, the shares of the heat are 34, 45, 8, 1, 1, 2, 1, 2 and 1%, with 4% above 180. By branch, counted from the lowest at each wavevector, the first 6 carry 40, 21, 22, 1, 1 and 1%, and the other 78 together 14%.", "These are the 8 modes with the largest shares of the heat on this mesh of 125 wavevectors, each with its number of equivalent wavevectors, its frequency, speed and lifetime, and their joint share: branch 1 at q = (1/5, 1/5, 0), ×12, 16 cm⁻¹, 1.8 km/s, 55 ps, 25.7%; branch 3 at q = (1/5, 1/5, 0), ×12, 29 cm⁻¹, 2.9 km/s, 16 ps, 18.7%; branch 2 at q = (1/5, 1/5, 0), ×12, 19 cm⁻¹, 2.0 km/s, 15 ps, 8.8%; branch 1 at q = (2/5, 1/5, 1/5), ×24, 28 cm⁻¹, 1.5 km/s, 13 ps, 6.3%; branch 2 at q = (2/5, 1/5, 1/5), ×24, 30 cm⁻¹, 1.7 km/s, 8.3 ps, 5.0%; branch 1 at q = (2/5, 0, 0), ×6, 22 cm⁻¹, 1.6 km/s, 26 ps, 3.8%; branch 2 at q = (2/5, 0, 0), ×6, 22 cm⁻¹, 1.6 km/s, 26 ps, 3.8%; branch 3 at q = (2/5, 0, 0), ×6, 41 cm⁻¹, 2.3 km/s, 6.1 ps, 2.0%. The modes nearest Γ also stand for the longer waves that the mesh misses, so their shares, and those of the lowest frequencies, depend on the mesh.", "It would be 9% higher without four-phonon scattering, 1% higher with one isotope of each element, and the same by relaxation times. Tunnelling between modes gives 23% of it, or 0.23 W/(m K), which is left out of the shares of the heat above. Our own correction for the longest sound waves, which phono3py's mesh samples poorly, gives 20% of the conductivity. In grains of 100 nm, whose walls scatter every phonon, it is 0.79 W/(m K), or 77% as much. That includes 0.24 W/(m K) of tunnelling, which was calculated again with the walls' scattering added to the modes' widths. Of the heat in those grains, tunnelling aside, half is carried below 29 cm⁻¹ and nine tenths below 141, and the lowest three branches carry 76%. Tunnelling isn't calculated again for the mean values without four-phonon scattering and with one isotope of each element, but is held at 0.23 W/(m K).", "By the fitted force constants, the lowest optical mode at Γ is 51 cm⁻¹, with 83% of its kinetic energy on Bi and 10% on O; and the lowest mode of the waves that double the cell, at N, is 35 cm⁻¹, moving the atoms mostly across the wavevector, with 67% of its kinetic energy on Bi, 21% on K and 13% on O. Under 40 cm⁻¹ the fit can be off by tens of cm⁻¹, and can hide a weak instability. A mode can be low because its atoms are heavy, so these shares needn't show which atom is held most loosely.", "At 300 K its phonons are strongly damped. Heat then also shifts their frequencies, which is left out, and can change the value by a third or more.", "A separate calculation of its harmonic spectrum, by frozen waves, found no imaginary mode at its own wavevectors.", "The remaining notes are on the crystal's structure and ground state.", "Learned potentials relaxed some other structures of this formula and put them higher, and DFT didn't calculate them, so one may still be lower.", "Without spin–orbit coupling, a wide gap in r²SCAN of an oxide of Bi is typically within about 10% of the measured edge of absorption."]}, "run_times": {"this_property": ["Drawing of randomly displaced supercells: 2 s on 4 vCPUs (AMD EPYC).", "r²SCAN single point, 50 runs: from 12 s (84 atoms, 2 k-points) to 50 s (140 atoms, 4 k-points) on 16 vCPUs (AMD EPYC), summing to 23 min.", "r²SCAN DFPT permittivity and Born charges with their ground state (28 atoms, 3×3×3 k-mesh, further k-points of its own for the field's response): 26 s on 16 vCPUs (AMD EPYC).", "phono3py and FourPhonon, phonon Boltzmann transport with three-phonon scattering and randomly sampled four-phonon processes, after a fit of force constants to given forces (28 atoms, 125 three-phonon q-points): 92 s on 16 vCPUs (Intel Xeon).", "Together these used 6.6 vCPU-hours."]}}